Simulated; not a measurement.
{"formula": "Ba2CdNpO6", "space_group": "P2_1/c", "property": "refractive index and optical absorption", "method": {"name": "r²SCAN by independent particles, moved to HSE06's gap, without excitons, local fields, phonons or spin–orbit coupling", "program": "dft", "known_error": "We have no test on magnets, and in our tests on 54 other crystals with direct gaps over 1.2 eV, it missed the refractive index measured below the gap by 3% on average."}, "notes": ["In a magnet one shift for all transitions is crude, and those within an ion's own shell, which colour many such crystals, are missing. With Np, spin–orbit coupling could lower the edge by anything from almost nothing to about 1.2 eV, and no value from this spectrum is corrected for that. If p, d or f levels of Np form a band edge, spin–orbit coupling mixes them, which can brighten a weak or forbidden transition, though not one that parity forbids. r²SCAN misplaces the f levels of Np, so the transitions from or to them are unreliable.", "Spin–orbit coupling, which is left out, splits a partly filled f shell, and may change the gap and this spectrum markedly.", "The onsets share the error of HSE06's gap. We have no test on such magnets, and in our tests on four magnetic dioxides of actinides HSE06 missed the measured gap by 0.3 eV on average.", "Coordinates of k are in the reciprocal axes of the conventional cell.", "The remaining notes are on the crystal's structure and ground state.", "A partly filled 5f shell has several states in r²SCAN, and a calculation can end in one that is up to 0.1 eV per atom above the lowest, with another gap and another ranking of the magnetic orders.", "The ground state's moments on neptunium are the spins alone, without the orbital moments that spin–orbit coupling brings. The real moments on neptunium, and their order, may be quite different, or they may vanish.", "r²SCAN puts the filled 5f levels of neptunium too high and the empty ones too low, so the real gap may be much wider than r²SCAN's, as it was by 1.5 to 2 eV in our tests of three dioxides.", "With spin–orbit coupling a gap in r²SCAN is usually too narrow, so it needn't be nearer the real one than the gap without.", "r²SCAN can choose the wrong magnetic order, or give one to a crystal that really has none."], "structure": {"cell": {"a": 6.121, "b": 6.059, "c": 10.522, "beta": 125.47}, "sites": [["Ba", "4e", 0.2531, 0.0111, 0.7494], ["Cd", "2a", 0, 0, 0], ["Np", "2d", 0.5, 0, 0.5], ["O", "4e", 0.2016, 0.0061, 0.2636], ["O", "4e", 0.2812, 0.7226, 0.0323], ["O", "4e", 0.3133, 0.2463, 0.0336]], "relaxed_in": "r²SCAN", "starting_structure": "a calculated one from the Alexandria database"}, "values": {"refractive_index_at_long_wavelengths": 2.08, "electronic_permittivity": 4.31, "refractive_index_at_589_nm": 2.13, "refractive_index_at_589_nm_by_polarisation": {"along b": 2.12, "nearly perpendicular to the ab plane": 2.13, "at 9° from a": 2.14}, "birefringence_at_long_wavelengths": 0.017, "birefringence_at_589_nm": 0.018, "abbe_number": 26, "onset_of_direct_absorption_at_1_per_μm_eV": 4.21, "onset_above_band_gap_eV": 0.53, "onset_of_direct_absorption_at_10_per_μm_eV": 4.72, "direct_absorption_at_589_nm_per_μm": 0, "efficiency_of_an_ideal_solar_cell_0.5_μm_thick_by_direct_absorption_percent": 0.0}, "ground_state": {"method": "r²SCAN", "program": "dft", "energy_above_hull_meV_per_atom": 0, "magnetic_order": "antiferromagnetic"}, "notes_on_the_results": {"notes": ["Every transition is moved up by 1.38 eV, which makes the least direct gap 3.68 eV, as in HSE06. That is also its band gap.", "The transition across r²SCAN's least direct gap, at the zone-boundary point k = (0, 0.5, 0.5), is forbidden or nearly so: its Kane energy 2|p|²/m is under 0.01 eV. The first transition at that point whose mean Kane energy is 1 eV or more lies 2.78 eV higher.", "Direct absorption that is under 1 per μm, but can still matter in a thick piece, begins at the least direct gap of 3.68 eV.", "The polarisations' onsets lie close together: their spread, from where one reaches 1 per μm to where all do, is 0.02 eV.", "Up to 11 eV, the mean ε₂, smoothed by 0.1 eV, has 5 peaks, of which the lowest in energy and the most prominent are 4.2 at 5.2 eV, 5.0 at 6.9 eV, 4.2 at 9.3 eV and 4.2 at 10.2 eV."]}, "run_times": {"this_property": ["HSE06 single point with band energies, 2 runs (20 atoms, 24 k-points, bands at 4 k-points, spin-polarised): 7.7 to 9.2 min each on 16 vCPUs (Intel Xeon).", "PBEsol+U single point, 2 runs (20 atoms, 8 k-points, spin-polarised): 15 to 25 s each on 4 vCPUs (Intel Xeon).", "PBEsol+U search for the lowest filling of the orbitals (20 atoms, 8 k-points, spin-polarised, light settings): 14 s on 4 vCPUs (Intel Xeon).", "r²SCAN single point with independent-particle optics, 2 runs (20 atoms, 108 k-points, spin-polarised): 2.3 min (1 k-point for the optics, 74 empty bands) and 1.8 h (110 empty bands, k·p interpolation between the k-points) on 16 vCPUs (Intel Xeon).", "Together these used 34 vCPU-hours."]}}